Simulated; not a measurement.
{"formula": "TiNb2Pd", "space_group": "P4mm", "property": "relaxed structure and formation energy", "method": {"name": "r²SCAN", "program": "dft", "known_error": "On alloys and other crystals with few anions or none in our tests, it missed measured formation enthalpies by 0.05 eV per atom and volumes by 1.5% on average. Its competing phases and elements may have used any of our builds. Put on one zero, their energies agreed within 0.13 meV per atom in nine of ten, but about one magnetic run in fifty ended in another state."}, "notes": ["A learned potential took the relaxation's first steps, and DFT finished it. No distortion of lower symmetry was looked for, except any that an order of spins or orbitals brings, so the crystal may be unstable against one.", "The hull is built from a list of measured and predicted phases of these elements, in the same method. Most of those were relaxed by a learned potential and then loosely by DFT, which in a few left the potential's cell as it was.", "In our tests the cohesive energies of 22 transition metals missed by 0.4 eV per atom on average, and a compound carries its elements' errors in proportion.", "The states at the Fermi level are averaged over about 0.1 eV.", "A label such as Nb1 counts that element's sites, in the structure's order.", "The formation energy is relative to ω-Ti (lower in r²SCAN than its usual form), bcc Nb and fcc Pd (ferromagnetic in r²SCAN, unlike the real metal; the moments lower that metal by about 10 meV per Pd atom).", "Our list of phases has no other structure of this formula, so none was compared."], "values": {"formation_energy_eV_per_atom": -0.219, "energy_above_hull_meV_per_atom": 63, "cohesive_energy_eV_per_atom": 5.63, "band_gap_eV": 0.0, "states_at_fermi_level_per_eV_per_atom": 0.78, "unenhanced_sommerfeld_coefficient_mJ_per_K2_per_mol_of_atoms": 1.85, "density_g_per_cm3": 8.37, "volume_Å3_per_atom": 16.87, "magnetic_order": "none", "dimensions_of_bonding": 3, "is_polar": true, "nearest_neighbours_Å": {"Nb–Nb": 2.78, "Ti–Nb": 2.78, "Ti–Pd": 2.79}, "neighbours": {"Ti": "6 Nb (4 at 2.78, 1 at 3.11 and 1 at 3.23 Å), 4 Pd at 2.79 Å and 4 Ti at 3.26 Å", "Nb1": "8 Nb (4 at 2.78 and 4 at 3.26 Å), 4 Pd at 2.85 Å and 2 Ti at 3.11 and 3.23 Å", "Nb2": "8 Nb (4 at 2.78 and 4 at 3.26 Å), 4 Ti at 2.78 Å and 2 Pd at 3.12 and 3.22 Å", "Pd": "4 Ti at 2.79 Å, 6 Nb (4 at 2.85, 1 at 3.12 and 1 at 3.22 Å) and 4 Pd at 3.26 Å"}, "lowest_mixture_of_other_formulas": [{"formula": "Nb15Pd", "space_group": "Pm-3m", "share_of_atoms": 0.533, "formation_energy_eV_per_atom": -0.062, "structure_is_from": "our own calculations"}, {"formula": "Ti2Pd", "space_group": "I4/mmm", "share_of_atoms": 0.237, "formation_energy_eV_per_atom": -0.453, "structure_is_from": "the Materials Project"}, {"formula": "Ti2Pd3", "space_group": "Cmcm", "share_of_atoms": 0.229, "formation_energy_eV_per_atom": -0.616, "structure_is_from": "the Materials Project"}], "energy_above_that_mixture_meV_per_atom": 63}, "structure": {"cell": {"a": 3.263, "c": 6.34}, "sites": [["Ti", "1a", 0, 0, 0], ["Nb", "1a", 0, 0, 0.4898], ["Nb", "1b", 0.5, 0.5, 0.2459], ["Pd", "1b", 0.5, 0.5, 0.7535]], "relaxed_in": "r²SCAN", "before_relaxation": {"source": "a calculated one from the Alexandria database", "space_group": "P4mm", "cell": {"a": 3.281, "c": 6.372}, "sites": [["Ti", "1a", 0, 0, 0], ["Nb", "1a", 0, 0, 0.4882], ["Nb", "1b", 0.5, 0.5, 0.2439], ["Pd", "1b", 0.5, 0.5, 0.7538]]}}, "notes_on_the_results": {"notes": ["No lower state came from starting with parallel or opposed spins."]}, "run_times": {"relaxation_and_ground_state": ["The learned potential PET-MAD, first guess at the structure, which DFT may not use (4 atoms): 14 s on 4 vCPUs (Intel Xeon).", "r²SCAN single point, 18 runs: from 6 s (4 atoms, 486 k-points, light settings) to 26 s (8 atoms, 256 k-points, spin-polarised, light settings) on 4 vCPUs (AMD EPYC), summing to 3.5 min.", "r²SCAN relaxation (4 atoms, 512 k-points, 6 steps): 15 s on 4 vCPUs (AMD EPYC).", "r²SCAN relaxation (4 atoms, 3,150 k-points, 5 steps): 14 s on 16 vCPUs (AMD EPYC).", "r²SCAN single point with band energies (4 atoms, 648 k-points, bands at 277 k-points): 13 s on 4 vCPUs (AMD EPYC).", "Together these used 21 vCPU-minutes."]}}